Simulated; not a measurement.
{"formula": "WS2", "space_group": "P6_3/mmc", "property": "point defect", "of": {"defect": "Nb on W's site"}, "method": {"name": "DD-RSH-CAM supercell at one k-point, with the atoms relaxed from where r²SCAN+rVV10 left them after a search in PBEsol, and corrected for its size, with r²SCAN+rVV10's changes of energy in a larger supercell of 114 atoms", "program": "VASP 6.6.1, with our DFT code for the band gap and the permittivities, and pydefect 0.10.1 for the correction", "known_error": "Four deep acceptors' levels were 0.4 to 1.2 eV deeper than measured; those tests had no larger supercell and no relaxation in the hybrid."}, "notes": ["Charges from +1 to −1 were calculated, in a supercell of 54 atoms whose images lie 9.5 Å apart. There, at one mean-value k-point, away from Γ, VASP relaxed nine defect structures with PBEsol, and then, with r²SCAN+rVV10, the best at each charge that the defect held. A relaxation stops, often at its first step in the second functional, once it is predicted to gain under 4 meV more in the first or 8 meV in the second, and that gain is counted. One that runs out of steps may have up to 50 meV left. The size correction (after Kumagai and Oba) uses a static permittivity of 5.4 to 13.3 by axis.", "Where Nb has a partly filled d or f shell, its levels are less sure, since its starting structures and spins are r²SCAN's, and a hybrid too can misplace such a shell.", "Only the nearest neighbours are listed, so longer bonds may be left out.", "The remaining notes are on the crystal's structure and ground state.", "The gap in r²SCAN+rVV10 is typically 20 to 30% too narrow, by our tests."], "caution": "Some of these results are doubtful; see the notes after them.", "structure": {"cell": {"a": 3.17, "c": 12.492}, "sites": [["W", "2c", "1/3", "2/3", 0.25], ["S", "4f", "1/3", "2/3", 0.6249]], "relaxed_in": "r²SCAN+rVV10", "starting_structure": "a measured one from the Crystallography Open Database"}, "values": {"host_band_gap_eV": 1.62, "stable_charges": [0, -1], "transition_levels": [{"charges": "0/-1", "above_valence_band_eV": null, "below_conduction_band_eV": null}]}, "ground_state": {"method": "r²SCAN+rVV10", "program": "our DFT code", "energy_above_hull_meV_per_atom": 0, "magnetic_order": "none"}, "notes_on_the_results": {"notes": ["VASP then relaxed the perfect cell and three of the defect's structures in DD-RSH-CAM, on the same lattice but without dispersion forces. The perfect cell's atoms moved by up to 0.02 Å, which gained 0.17 eV, and the defect's structures were given the same moves beforehand. The valence-band top is the perfect cell's highest level, moved by r²SCAN's step from its k-point to the true top. The gap of 1.62 eV is DD-RSH-CAM's by our DFT code on r²SCAN's structure, plus the 0.01 eV by which relaxing widened it at the cell's k-point. These values leave out spin–orbit coupling, which narrows the ground state's gap by 0.05 eV. DD-RSH-CAM's share of exact exchange falls from 100% at short range to 9% at long range, which is the inverse of the crystal's electronic permittivity, and is half way between at 0.3 Å. Where a band edge is made of d levels whose shell isn't full, DD-RSH-CAM's gap can be far too wide: by 1 to 3 eV in the monoxides from MnO to NiO (Liu et al., 2020, J. Phys.: Condens. Matter 32, 015502). In our tests it is 0.7 eV too wide in TiO₂, whose shell is empty, and in LiCoO₂, whose cobalt has no moment, it is 6.5 eV where HSE06 gives 4.2.", "A carrier is widely spread in the hybrid. In so small a cell its exchange with itself and the size correction then make its level too deep, so that isn't settled. In our tests such acceptors came out 0.15 to 0.35 eV deeper than measured.", "With r²SCAN+rVV10, VASP also relaxed the states that are stable or nearly so in a larger supercell, of 114 atoms whose images lie 13.8 Å apart, and corrected them likewise. That changed their energies by −0.06 eV at 0 and −0.05 eV at −1. DD-RSH-CAM wasn't run in that cell, and its energies at those charges are given the same changes.", "As the Fermi level rises through the gap, the defect's charge goes from 0 to −1. (0/−1) isn't settled, and came out 0.23 eV above the valence-band top and 1.39 eV below the conduction-band bottom. No positive state was found to be stable in the gap (though the crossing (+1/0) lies only 0.17 eV inside the valence band).", "Counting from the valence-band top, the study from r²SCAN+rVV10's energies, in HSE06's gap of 1.6 eV, has (0/−1) shallow, about 0.094 eV from the valence-band top by a hydrogen-like model.", "At a charge of 0, with one unpaired electron, it has 6 S at 2.43 Å, where W had 6 S at 2.39 Å. At a charge of −1, it has 6 S at 2.44 Å, where W had 6 S at 2.39 Å.", "The defect's own relaxation in DD-RSH-CAM gained 0.00 eV at +1, 0.00 eV at 0 and 0.00 eV at −1. At a charge of 0 a carrier has a wide orbital, which in so small a cell gains up to 0.18 eV too much by exchange with itself, so it may be bound that much less.", "The following capture's numbers are only for information, and aren't settled, since its level isn't. At a charge of 0 the defect can capture an electron from the conduction-band bottom, which frees 1.39 eV. The atoms then move, by 0.4 amu^½ Å in mass-weighted distance, and give 0.01 eV to phonons, so the emission peaks at 1.38 eV. They relax too little within the cell for the phonons' energy to be told from noise, but by a classical estimate the band is 0.05 eV wide at half its height at 300 K. As it came, that energy is 52 meV, for a Huang–Rhys factor of 0.2, which is only for information. The two states' parabolas cross 47.5 eV up, which is the classical barrier to capture without light. Any error in DD-RSH-CAM's gap passes into these energies."]}, "run_times": {"this_property": ["Our DFT code, r²SCAN DFPT permittivity and Born charges with their ground state (6 atoms, 243 k-points, 243-point k-mesh for the density and further k-points of its own for the field's response): 30 s on 4 vCPUs (AMD EPYC).", "Our DFT code, RPA@r²SCAN dielectric matrix at one q-point with its ground state (6 atoms, 9 k-points, 976 empty bands, 150 eV screening cutoff): 7 s on 16 vCPUs (AMD EPYC).", "Our DFT code, DD-RSH-CAM single point (6 atoms, 243 k-points): 22 s on 16 vCPUs (AMD EPYC).", "Our DFT code, DD-RSH-CAM's screened stand-in single point with band energies (6 atoms, 243 k-points, bands at 4 k-points): 52 s on 16 vCPUs (AMD EPYC).", "Our DFT code, r²SCAN single point, 2 runs (6 atoms): 5 s (98 k-points) and 5 s (432 k-points) on 4 vCPUs (AMD EPYC).", "Our DFT code, r²SCAN single point with band energies, 4 runs (6 atoms): from 4 s (98 k-points, bands at 7 k-points) to 5 s (98 k-points, bands at 21 k-points) on 4 vCPUs (AMD EPYC), summing to 18 s.", "Our DFT code, HSE06 single point with band energies (6 atoms, 243 k-points, bands at 4 k-points): 33 s on 16 vCPUs (AMD EPYC).", "Our DFT code, r²SCAN DFPT Γ-point phonons, permittivity and Born charges with their ground state (6 atoms, 243 k-points, 243-point k-mesh for the density and further k-points of its own for the field's response): 18 s on 16 vCPUs (AMD EPYC).", "pydefect, finite-size charge corrections, 14 runs: 2 s each on 4 vCPUs (AMD EPYC), summing to 28 s.", "Its runs, timed or not, include those on the perfect crystal, and the semilocal search for the defect's structures."]}}